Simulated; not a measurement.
{"formula": "InSbS4", "space_group": "Imma", "property": "dielectric response", "method": {"name": "r²SCAN perturbation theory, at 0 K", "program": "dft", "known_error": "In our tests against measurements, in r²SCAN, electronic permittivities of main-group and closed-shell compounds were typically 4% too high (65 crystals), and static ones under 20 were 4% off (85, mostly measured at room temperature)."}, "notes": ["The indices and the reflectance, at normal incidence, hold well below the gap and above the vibrations, and the polarisability is by Clausius and Mossotti's relation. A single permittivity is a mean over directions, and the single index and the reflectance follow from the mean electronic permittivity. The principal indices are listed lowest first, and the birefringence is their spread.", "Tensors have x along a and y in the plane of a and b, and a Born tensor is that of the atom at its site's listed position, with a row for each direction of the field. An element's sites are numbered in the structure's order.", "The listed frequencies are harmonic, at Γ and transverse, with each degenerate set given once. Stability away from Γ wasn't calculated.", "The values leave out spin–orbit coupling."], "caution": "Some of these results are doubtful; see the notes after them.", "structure": {"cell": {"a": 7.284, "b": 7.559, "c": 10.475}, "sites": [["In", "4a", 0, 0, 0], ["Sb", "4c", 0.25, 0.25, 0.25], ["S", "8h", 0, 0.0116, 0.2543], ["S", "8i", 0.249, 0.25, 0.0126]], "relaxed_in": "r²SCAN", "starting_structure": "a calculated one from the Alexandria database"}, "values": {"static_permittivity": 13.1, "electronic_permittivity": 6.61, "ionic_permittivity": 6.49, "refractive_index": 2.57, "principal_refractive_indices": [2.432, 2.572, 2.699], "birefringence": 0.266, "reflectance_below_the_gap": 0.193, "electronic_polarisability_Å3_per_formula_unit": 22.4, "static_permittivity_tensor": [[17.3, 0, 0], [0, 10.2, 0], [0, 0, 11.8]], "electronic_permittivity_tensor": [[7.28, 0, 0], [0, 5.92, 0], [0, 0, 6.61]], "born_charges_e": [{"site": "In", "mean": 3.17, "tensor": [[2.53, 0, 0], [0, 3.78, 1.57], [0, 1.85, 3.2]]}, {"site": "Sb", "mean": 4.05, "tensor": [[6.07, 0, 1.32], [0, 2.5, 0], [1.21, 0, 3.58]]}, {"site": "S1", "mean": -1.91, "tensor": [[-2.69, 0, 0], [0, -1.44, -0.47], [0, -0.39, -1.58]]}, {"site": "S2", "mean": -1.7, "tensor": [[-1.61, 0, -0.42], [0, -1.7, 0], [-0.5, 0, -1.8]]}], "infrared_active_frequencies_cm-1": [61, 62, 100, 128, 129, 129, 206, 207, 226, 232, 234, 236, 291, 303, 312, 325, 329], "permittivity_that_each_adds": [0.01, 0.0, 0.0, 0.69, 0.76, 1.18, 0.22, 2.04, 0.24, 0.1, 0.58, 0.34, 0.04, 0.02, 0.01, 0.11, 0.15], "other_optical_frequencies_cm-1": [62, 104, 170, 172, 178, 189, 203, 214, 238, 252, 265, 279, 298, 300, 301, 316], "highest_polar_longitudinal_frequency_cm-1": 347}, "ground_state": {"method": "r²SCAN", "program": "dft", "energy_above_hull_meV_per_atom": 73, "magnetic_order": "none"}, "notes_on_the_results": {"notes": ["The k-mesh may be coarse for the vibrations. It wasn't refined further, since a small error in their forces would change the static permittivity by under 4%.", "The least direct gap is only 0.36 eV in r²SCAN, whose gaps are usually too narrow, so the electronic permittivity and the figures that grow with it may be too large. In our tests r²SCAN's ε∞ was 7% above measurement in GaAs, but 29% in Cu₂O, whose band edge has d states.", "Of the 6.49 that the ions add to the mean permittivity, 2.04 comes from the vibration at 207 cm⁻¹ (kinetic energy 76% S and 16% Sb), 1.18 from that at 129 cm⁻¹ (67% Sb and 24% S) and 0.76 from that at 129 cm⁻¹ (51% In, 29% Sb and 19% S). The lowest vibration that adds 0.1 or more is at 128 cm⁻¹ (72% In, 17% S and 11% Sb), and adds 0.69. The polar vibrations' mean frequency, weighted by what each adds and taken over inverse squares, is 165 cm⁻¹.", "The lowest optical vibration's kinetic energy is 54% Sb, 25% In and 21% S, and the highest one's 61% S and 34% Sb.", "With so narrow a gap the electronic permittivity can be far off.", "The structure's symmetry forbids piezoelectricity.", "The remaining notes are on the crystal's structure and ground state.", "In r²SCAN, a gap as narrow as this crystal's is often half the real one, or less."]}, "run_times": {"this_property": ["r²SCAN DFPT Γ-point phonons, permittivity and Born charges with their ground state (12 atoms, 5×5×5 k-mesh, further k-points of its own for the field's response): 2.6 min on 16 vCPUs (Intel Xeon)."]}}